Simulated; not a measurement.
{"formula": "Pd8As2P", "space_group": "C2/m", "property": "orbital make-up of the electronic states", "method": {"name": "r²SCAN, with Löwdin's projections of the states", "program": "our DFT code", "known_error": "In our tests on 61 crystals, our DFT code and VASP agreed within 0.05 eV on a centre and 1 point on a share nine times in ten, but another choice of orbitals often changes a share by 10 to 60% of itself, and typically moves a centre by 0.1 eV, or by 0.3 for an early metal's d and 0.7 for a metal's p."}, "notes": ["Our DFT code projects the states on free atoms' orbitals, made orthogonal by Löwdin's method, and our own script averages over energy, so counts and shares are approximate.", "A shell's centre is the mean energy of the middle 80% of its filled states, over all its element's atoms, and its marks are the means around their 10% and 90% points. Its count includes its share of the bonds, so a formally empty shell has one too.", "Energies are from the Fermi level, and states are counted down to −12 eV, or −17 for As 4s, As 4p and P 3p. A shell may have gaps between its marks, so its centre is a mean and needn't be a level. Weight in a distant band can pull a mark far out, and the centre too.", "Densities of states are of both spins, and are converged to about 5%, except beside narrow peaks and in dips. Those at the Fermi level are averaged over about 0.1 eV, so beside a steep edge they take in its tail.", "The rest of the states lies in shells that aren't named, such as most elements' outer s, or in no orbital, as between the atoms. Most metals' empty p shells aren't projected on, so their neighbours' counts and shares take in part of that weight."], "structure": {"cell": {"a": 14.672, "b": 4.096, "c": 5.911, "beta": 110.57}, "sites": [["Pd", "4i", 0.0862, 0, 0.4274], ["Pd", "4i", 0.1674, 0, 0.9635], ["Pd", "4i", 0.2976, 0, 0.6909], ["Pd", "4i", 0.4667, 0, 0.1864], ["As", "4i", 0.3246, 0, 0.3132], ["P", "2a", 0, 0, 0]], "relaxed_in": "r²SCAN", "starting_structure": "a calculated one from the Alexandria database"}, "values": {"filled_shells": {"Pd 4d": {"electrons_per_atom": 9.2, "centre_eV": -3.22, "lower_mark_eV": -5.5, "upper_mark_eV": -1.4}, "As 4s": {"electrons_per_atom": 1.6, "centre_eV": -12.25, "lower_mark_eV": -13.1, "upper_mark_eV": -4.5}, "As 4p": {"electrons_per_atom": 3.4, "centre_eV": -5.1, "lower_mark_eV": -6.9, "upper_mark_eV": -1.1}, "P 3p": {"electrons_per_atom": 3.5, "centre_eV": -5.3, "lower_mark_eV": -7.0, "upper_mark_eV": -1.1}}, "states_at_the_fermi_level_per_eV_per_atom": 0.28, "mean_states_per_eV_per_atom_in_ranges_from_the_fermi_level": {"−1.5 to 0 eV": 0.62, "−0.3 to 0 eV": 0.31, "0 to 0.3 eV": 0.31, "0 to 1.5 eV": 0.42}, "shares_at_the_fermi_level_percent": {"Pd 4d": 54, "As 4p": 21, "P 3p": 9, "As 4s": 4, "the rest": 12}, "states_at_the_fermi_level_per_eV_per_atom_of_its_element": {"Pd 4d": 0.21, "As 4s": 0.055, "As 4p": 0.32, "P 3p": 0.27}}, "ground_state": {"method": "r²SCAN", "program": "our DFT code", "energy_above_hull_meV_per_atom": 28, "magnetic_order": "none"}, "notes_on_the_results": {"notes": ["Within 1.5 eV of the Fermi level the density of states, per eV and atom and averaged over about 0.1 eV, is highest (1.48) at the lower end of that range. Within 1.5 eV of the Fermi level it is lowest (0.28) at the Fermi level."]}, "run_times": {"this_property": ["Our DFT code, r²SCAN single point with density of states (11 atoms, 567 k-points, 3,468-point k-mesh for the density of states): 91 s on 16 vCPUs (AMD EPYC)."]}}